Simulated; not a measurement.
{"formula": "Y5Au2Te2", "space_group": "Cmce", "property": "Bader charges", "method": {"name": "r²SCAN+rVV10, with Bader's analysis of the density", "program": "our DFT code", "known_error": "In our tests on over 100 crystals, our DFT code's and VASP's mean charges of an element differed by 0.01 e in the median, and by about 0.3 e at most, in perchlorates, where our DFT code's match a calculation with all the electrons."}, "notes": ["Sites are numbered by element in the order of the structure's list, and are given only where an element's atoms differ by 0.05 e or more.", "A Bader charge is not an oxidation state: in a salt it's usually smaller, and in an alloy it also counts how the atoms share the space.", "Our own script averages the atoms' charges, and gives any maximum of the density on a bond between two like atoms of a non-metal or metalloid to those atoms.", "Electrons between the atoms, as in an electride, count as an atom's unless the density has a maximum there.", "The values leave out spin–orbit coupling."], "caution": "The crystal's structure or ground state is in some doubt; see the notes after the results.", "values": {"mean_charges_e": {"Y": 1.65, "Au": -2.55, "Te": -1.58}, "charges_of_unlike_sites_e": {"Y1": 1.59, "Y2": 1.66}, "mean_basin_volumes_Å3": {"Y": 17.1, "Au": 35.8, "Te": 42.3}}, "structure": {"cell": {"a": 15.379, "b": 7.957, "c": 7.898}, "sites": [["Y", "4a", 0, 0, 0], ["Y", "16g", 0.1232, 0.1621, 0.3403], ["Au", "8f", 0, 0.1355, 0.6336], ["Te", "8d", 0.206, 0, 0]], "relaxed_in": "r²SCAN+rVV10", "starting_structure": "a calculated one from the Alexandria database"}, "ground_state": {"method": "r²SCAN+rVV10", "program": "our DFT code", "energy_above_hull_meV_per_atom": 0, "magnetic_order": "ferromagnetic", "kind_of_order_is_decided_in_this_method": false}, "notes_on_the_results": {"notes": ["The remaining notes are on the crystal's structure and ground state.", "The magnetic order is undecided, since the lowest states are too close to rank with confidence. DFT often gives a metal weak moments that the real one lacks, so this one's may not be real."]}, "run_times": {"this_property": ["Our DFT code, r²SCAN+rVV10 single point with Bader charges (18 atoms, 200 k-points, spin-polarised): 2.3 min on 16 vCPUs (Intel Xeon)."]}}